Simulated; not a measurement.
{"film": "amorphous InGaZnO₄", "defect": "an oxygen vacancy", "series": "Oxygen vacancies in amorphous InGaZnO₄, from site to site", "method": "Plane-wave PAW DFT in our DFT code, at the one k-point (¼, ¼, ¼) and at the film's own fixed lattice. r²SCAN found the structures, with the middle of a smooth cutoff at 330 eV in the searches and then at 540 eV. HSE06, DD-PBE0 and HISS are single points at those structures, at 510 eV. DD-PBE0 has 1/ε∞ = 0.276 of exact exchange, by the film's calculated ε∞, and HISS is a double range-separated hybrid. An even number of electrons was relaxed without spin, and then tested for a lower magnetic state in r²SCAN, but in the hybrids only at saddles with a narrow gap. \"HSE06, relaxed\" is no single point, but has each structure converged again in HSE06. At each charge DFT relaxed starting structures about the site, and for a full shell that stayed there a learned potential proposed more. The lowest form at the site was taken, which needn't be the lowest in the cell. Where hops were searched, it then settled, step by step, into any lower minimum that it reaches with its electrons kept, either over less than 0.2 eV or, if that minimum is no hop away, by a way no higher than its lowest hop. Values are for the settled form unless they say otherwise. A vacancy lies at that O site of the perfect film which is left over when all O are matched to those by the least movement, so it can move while trapped electrons stay on some of the same metals. An ionised one often settles at another site, and its main level then includes that move. Annealing, which wasn't done, would let an ionised one find lower sites and the glass close up further about it, and so raise its levels. A formation energy has the Fermi level at the conduction edge, counts O from ½O₂ and H from ½H₂ at rest, and has Kumagai and Oba's correction for a charge's images. A level (q/q′) is the Fermi level at which those charges tie. Levels are counted from the same method's conduction edge in the perfect cell, with its atoms at rest, so a negative one is in the gap and a positive one in the band. That edge is at Γ, from a 2×2×2 mesh. Electrons that spread over more than a quarter of the atoms are the band's, and give no value. Atoms' shares and charges, lengths and harmonic wavenumbers are r²SCAN's. A free energy adds the ideal gas and three modes for each atom that comes or goes, and no other change in the film's vibrations or edges. To see whether the glass itself had relaxed, each full shell's form was undone, with any missing O put back in the best of up to 25 holes. A form one hop away wasn't, and may include such a gain. It's the end of one of the lowest few hops, and others may end lower. In, Ga and Zn count as bonded to O within 2.65, 2.35 and 2.5 Å, and to H within 2.45, 2.2 and 2.25. A bond to O is broken or made if it passes that by 0.15 Å on both sides. Coordinates are in Å from the O, the vacant site, the H or the middle of two H.", "film's_making": "The film is modelled by 8 cubic, periodic and stoichiometric cells of 168 atoms, with no surface and no hydrogen of their own. A learned potential cooled each from a melt, at 10 K/ps from 1,900 to 700 K, at no pressure. r²SCAN relaxed the cells to zero pressure, though a cube keeps a shear stress of about 1 GPa, and aged them: it put a vacancy (neutral, and +2) or a proton at each O, or a hydride beside each metal atom, relaxed, undid that and relaxed again, and kept any form that was over 0.04 eV lower with no O–O or metal–metal bond. A wider search can still find lower ones. A sputtered or ALD film isn't made so, and its structure may differ.", "known_errors": "At 34 sites r²SCAN's search was repeated with twice the effort and another seed. Of their 60 forms, 49 kept their energy within 0.05 eV. Seven came out lower, by up to 0.4 eV (about 30% of r²SCAN's gap), and four higher, by up to 0.75. Forms in five compositions were relaxed again in cells eight times as large, in r²SCAN at the lower cutoff and with no new search. Some bare vacancies then gave their electrons to the band, and fell by 0.4 to 1.5 eV (30% of r²SCAN's gap or more), so the small cell can hold forms that a film wouldn't. They were all three neutral ones whose filled level lay within 0.3 eV of the conduction edge, three of 13 from there to 0.7, and seven of nine at +1 within 0.6, but none of 13 deeper forms. With electrons kept at the defect, 39 levels moved by 0.05 eV (root mean square; 4% of that gap), and 81 formation energies by 0.06, but 20 others, in which more than five atoms move over 0.5 Å, by 0.18 (15%). At the same structures, 16 r²SCAN levels differed in VASP by 0.04 eV, and 40 formation energies by 0.07 (root mean squares; 3 and 5% of the gap). From each method's conduction edge, 29 levels lay on average 0.57 eV higher in r²SCAN than in the RPA with G₀W₀'s edge, and 0.40 higher in HSE06 (19 and 14% of G₀W₀'s gap). DD-PBE0's and HISS's differed from the RPA's by 2 and 5% of it (root mean squares), though their gaps are 17% wider. Where the ionised vacancy barely stays at its site, how far it settles depends on the search. ", "lab_check": "We found no measured thermodynamic level or formation energy of this defect in an amorphous film, so those and their trends with composition are unchecked. In crystalline ZnO, each method makes the vacancy deep, with no stable +1 charge, as is observed. Its filled level's depth there was 32% (1.0 eV) less than its absorption peak's energy in HSE06, which misses our bar of 0.8 eV, and 9 to 11% less in DD-PBE0 and HISS. With no bar set, 53 neutral vacancies' filled levels in amorphous InGaZnO₄ were compared with the mean optical depths of states in two sorts of transistor, which were put down to vacancies only by comparison with DFT. On average HSE06's were 17 and 31% too shallow, DD-PBE0's 36 and 13% too deep, and HISS's within 15%. HSE06's gap of amorphous InGaZnO₄ is 21% under measured ones, and DD-PBE0's and HISS's are 8 to 9% over.", "cell": {"atoms": "In24 Ga24 Zn24 O96", "side_Å": 12.96, "film's_density_g/cm³": 5.84}, "site": "cell 4, site 162 (InGaZn), an O that was chosen at random, apart from its cell's others", "that_O_in_the_perfect_film": {"its_metals_(and_how_many_O_each_has)": "Ga at 1.86 Å (4 O), Zn at 1.97 Å (5 O), In at 2.21 Å (6 O)", "Bader_charge_e": -1.32, "electron's_potential_energy_over_the_mean_at_O_eV": 0.04, "atoms_within_3.5_Å_xyz": "O 0.00 0.00 0.00; Ga -1.39 0.02 -1.24; Zn 0.07 -1.94 0.35; In -0.19 1.22 1.84; Ga 0.56 2.25 -1.41; O 1.11 -2.00 -1.64; O -1.07 1.62 -2.04; O 0.30 2.80 0.39; O -2.00 -1.67 1.30; O 1.66 -1.86 1.64; Ga 2.03 -0.48 -2.18; O 2.01 1.30 1.95; In 2.99 -0.28 0.99; O -3.13 -0.05 -0.58; O -1.57 -1.36 -2.45; O -2.30 1.38 1.80; O 1.58 1.25 -2.57; O -0.30 -0.32 3.35"}, "cell's_gap_eV": {"r²SCAN": 1.54, "HSE06": 2.65, "DD-PBE0": 3.6, "HISS": 3.55, "HSE06, relaxed": 2.73}, "calculated_static_permittivity_in_the_correction": 13.1, "charges": [{"charge": "+2", "starting_structures": "30, of which 5 went to another place or bonding", "has_settled_at_another_O_site": {"its_metals_(and_how_many_O_each_has)": "Ga at 1.90 Å (4 O), Zn at 2.03 Å (4 O), Ga at 2.15 Å (6 O), In at 2.20 Å (6 O)", "Bader_charge_e": -1.3, "electron's_potential_energy_over_the_mean_at_O_eV": 0.03}, "from_the_chosen_site_Å": 2.84, "film's_change": {"furthest_move": "O by 2.21 Å", "move_over_0.5_Å": "8 O, 3 Ga, 3 Zn and 2 In", "bonds_broken": "3 In–O, 4 Ga–O and 4 Zn–O", "bonds_made": "4 In–O, 3 Ga–O and 3 Zn–O"}, "atoms_within_3.5_Å_xyz": "O 0.03 0.67 -1.91; Ga -0.81 1.90 -0.74; O 0.21 -2.17 -0.36; Ga -0.10 -1.16 -1.91; In -0.46 -1.55 1.67; O -1.21 1.92 1.17; O 1.66 -1.09 1.71; Zn 2.35 0.61 1.19; O 2.81 0.53 -0.62; O 0.90 2.83 -0.36; O -2.61 1.28 -0.96; O -2.50 -1.35 1.26; O -0.55 0.07 3.14; In -3.00 0.68 1.15; O -1.82 -1.51 -2.46; Ga -0.04 1.87 2.93; Ga 2.35 2.18 -1.35; In 2.37 -2.53 0.36; O 1.73 2.07 2.22", "formation_energy_eV": {"r²SCAN": 3.1, "HSE06": 3.33, "DD-PBE0": 4.18, "HISS": 4.25, "HSE06, relaxed": 3.38}, "of_which_the_images'_correction_in_r²SCAN_eV": 0.33, "a_lower_form_one_hop_away": {"hop": "the vacancy moves", "barrier_in_r²SCAN_eV": 0.84, "formation_energy_eV": {"r²SCAN": 2.8, "HSE06": 2.92, "DD-PBE0": 3.74, "HISS": 3.75, "HSE06, relaxed": 2.97}}, "formation_energy_at_the_chosen_site,_before_it_settles_eV": {"r²SCAN": 3.87, "HSE06": 4.05, "DD-PBE0": 4.89, "HISS": 4.96, "HSE06, relaxed": 4.09}}, {"charge": "+1", "starting_structures": "4, of which 1 gave electrons to the conduction band", "trapped_electrons": {"of_the_highest_filled_level": "Ga with 3 O has 29% (and gains 0.48 e), Zn with 4 O has 11% (and gains 0.11 e)", "closest_of_those_metals": "Ga–Zn at 2.73 Å, against 2.92 in the perfect film"}, "film's_change": {"furthest_move": "O by 1.54 Å", "move_over_0.5_Å": "9 O, 2 Zn, 1 Ga and 1 In", "bonds_broken": "2 In–O, 2 Ga–O and 3 Zn–O", "bonds_made": "1 In–O and 3 Zn–O"}, "trapped_electrons'_Kohn–Sham_level_eV": {"r²SCAN": -0.54, "HSE06": -1.09, "DD-PBE0": -1.95, "HISS": -1.71, "HSE06, relaxed": -1.16}, "formation_energy_eV": {"r²SCAN": 4.11, "HSE06": 4.14, "DD-PBE0": 4.6, "HISS": 4.78, "HSE06, relaxed": 4.16}, "of_which_the_images'_correction_in_r²SCAN_eV": 0.11}, {"charge": "0", "starting_structures": "43, of which 9 gave electrons to the conduction band", "trapped_electrons": {"of_the_highest_filled_level": "Ga with 3 O has 24% (and gains 0.73 e), Zn with 3 O has 17% (and gains 0.35 e)", "closest_of_those_metals": "Ga–Zn at 2.42 Å, against 2.92 in the perfect film"}, "film's_change": {"furthest_move": "O by 1.53 Å", "move_over_0.5_Å": "9 O, 2 Zn and 1 Ga", "bonds_broken": "1 In–O, 2 Ga–O and 4 Zn–O", "bonds_made": "1 In–O and 3 Zn–O"}, "atoms_within_3.5_Å_xyz": "Zn -0.18 -1.64 0.35; Ga -1.21 -0.14 -1.25; O 1.38 -1.29 1.50; O 1.97 1.11 -1.08; In -0.16 1.40 2.12; Ga 0.60 2.31 -1.15; O -0.78 1.51 -2.06; In 2.78 0.05 0.72; O -2.06 -1.61 1.33; O 1.08 -1.89 -2.00; O 0.28 2.90 0.60; Ga 2.13 -0.40 -2.14; O -3.06 0.05 -0.68; O -2.25 1.41 1.80; O 2.03 1.54 2.01; O -1.65 -1.33 -2.67; O -0.39 -0.23 3.45", "trapped_electrons'_Kohn–Sham_level_eV": {"r²SCAN": -0.41, "HSE06": -0.94, "DD-PBE0": -1.76, "HISS": -1.42, "HSE06, relaxed": -1.02}, "formation_energy_eV": {"r²SCAN": 4.07, "HSE06": 3.87, "DD-PBE0": 3.93, "HISS": 4.2, "HSE06, relaxed": 3.87}, "a_lower_form_one_hop_away": {"hop": "the vacancy moves", "barrier_in_r²SCAN_eV": 1.45, "formation_energy_eV": {"r²SCAN": 3.51, "HSE06": 3.25, "DD-PBE0": 3.28, "HISS": 3.5, "HSE06, relaxed": 3.25}}}], "level_(+2/0)_from_the_conduction_edge_eV": {"r²SCAN": 0.49, "HSE06": 0.27, "DD-PBE0": -0.12, "HISS": -0.03, "HSE06, relaxed": 0.24}, "that_level_with_the_lower_forms_one_hop_away_eV": {"r²SCAN": 0.36, "HSE06": 0.17, "DD-PBE0": -0.23, "HISS": -0.12, "HSE06, relaxed": 0.14}, "stable_charge_at_the_conduction_edge,_before_any_hop": {"r²SCAN": "+2", "HSE06": "+2", "DD-PBE0": "0", "HISS": "0", "HSE06, relaxed": "+2"}, "those_methods_agree_on_it": false, "levels_with_every_charge_at_the_chosen_site_eV": {"(+2/0)": {"r²SCAN": 0.1, "HSE06": -0.09, "DD-PBE0": -0.48, "HISS": -0.38, "HSE06, relaxed": -0.11}, "(+2/+1)": {"r²SCAN": 0.24, "HSE06": 0.1, "DD-PBE0": -0.29, "HISS": -0.18, "HSE06, relaxed": 0.07}, "(+1/0)": {"r²SCAN": -0.04, "HSE06": -0.27, "DD-PBE0": -0.66, "HISS": -0.58, "HSE06, relaxed": -0.29}}, "correlation_energy_U_there,_the_second_electron's_level_less_the_first's_eV": {"r²SCAN": -0.28, "HSE06": -0.37, "DD-PBE0": -0.37, "HISS": -0.41, "HSE06, relaxed": -0.37}, "notes": ["At charge +1, in r²SCAN, the highest filled level lies over the conduction edge or within 0.6 eV of it, so in a larger cell the band may take its electrons.", "At charge 0, the film doesn't go back once the defect is undone, but in r²SCAN stays 0.10 eV over where it began."], "note_on_the_runs": "A run of rough relaxations has up to four, with the time of all and the steps of the longest.", "run_times": ["rough r²SCAN relaxations of a search, in our DFT code, 22 runs (167 to 168 atoms): 55 to 781 s each on 4 vCPUs (AMD EPYC, Intel Xeon).", "relaxations with a learned potential, and not DFT, 2 runs (167 atoms): 7 to 9 s each on one shared H100.", "rough r²SCAN relaxations of a search, in our DFT code, 24 runs (167 to 168 atoms): 44 to 793 s each on 8 vCPUs (AMD EPYC, Intel Xeon).", "r²SCAN relaxation and single point, in our DFT code, 5 runs (167 to 168 atoms): 184 to 435 s each on 8 vCPUs (AMD EPYC).", "single points in HSE06, DD-PBE0, HISS, with the search for lower states, in our DFT code, 5 runs (167 to 168 atoms): 46 to 132 s each on one H200.", "HSE06 relaxation and single point, in our DFT code, 5 runs (167 to 168 atoms): 21 to 56 s each on one H200.", "the molecule O₂ in each method, in our DFT code (2 atoms): 231 s on 8 vCPUs (AMD EPYC).", "r²SCAN force constants by finite differences, in our DFT code (168 atoms): 221 s on 8 vCPUs (AMD EPYC).", "r²SCAN relaxation and single point, in our DFT code (168 atoms): 13 s on one H200.", "single points in r²SCAN, HSE06, DD-PBE0, HISS, with the search for lower states, in our DFT code (168 atoms): 118 s on one H200.", "single points in HSE06, with the search for lower states, in our DFT code (168 atoms): 38 s on one H200."]}